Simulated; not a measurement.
{"formula": "SrClF", "space_group": "P4/nmm", "property": "relaxed structure and ground state", "method": {"name": "BLYP", "program": "dft", "in_general": "The crystal is relaxed with density functional theory in a plane-wave PAW code, using BLYP, a GGA functional, with spin. DFT starts from a learned potential's guess (PET-MAD or PET-OMat) where that lies near the starting structure, and from the starting structure too where the guess goes far. A few collinear magnetic orders are tried wherever a moment survives, and the relaxation keeps the starting symmetry unless such an order lowers it. All this is at 0 K, for perfectly ordered crystals, without zero-point energy, spin–orbit coupling, a Hubbard U or long-range dispersion forces."}, "values": {"volume_Å3_per_atom": 21.25, "density_g_per_cm3": 3.7, "formation_energy_eV_per_atom": -3.364, "band_gap_eV": 5.8, "least_direct_gap_eV": 5.8, "magnetic_order": "none"}, "structure": {"origin_choice": 2, "cell": {"a": 4.217, "c": 7.169}, "sites": [["Sr", "2c", 0.25, 0.25, 0.1985], ["Cl", "2c", 0.25, 0.25, 0.6444], ["F", "2a", 0.75, 0.25, 0]], "relaxed_in": "BLYP", "starting_structure": "a measured one from the Crystallography Open Database", "before_relaxation": {"space_group": "P4/nmm", "origin_choice": 2, "cell": {"a": 4.126, "c": 6.958}, "sites": [["Sr", "2c", 0.25, 0.25, 0.2015], ["Cl", "2c", 0.25, 0.25, 0.6429], ["F", "2a", 0.75, 0.25, 0]]}}, "measured": ["Measured at an unlisted temperature: a = 4.126 Å and c = 6.958 Å (Sauvage, Acta Crystallographica B, 1974; COD 9013892). The relaxed volume is 7.6% larger. In the measured cell, the relaxed fractional coordinates put every atom within 0.03 Å of its measured place."], "notes_on_the_results": {"notes": ["Relaxed SrClF: space group P4/nmm, 6 atoms in the primitive cell, 21.25 Å³ per atom, 3.70 g/cm³", "Neighbours: Sr has 4 F at 2.54 Å and 5 Cl (4 at 3.19 and 1 at 3.20 Å). Cl has 5 Sr (4 at 3.19 and 1 at 3.20 Å). F has 4 Sr at 2.54 Å.", "Formation energy: −3.364 eV per atom, from fcc Sr (space group Fm-3m), Cl₂ molecules and F₂ molecules.", "Magnetism: no moments survive from a start with parallel spins.", "Band gap (BLYP): 5.80 eV, direct, at Γ."]}, "run_times": {"this_calculation": ["BLYP single point, 2 runs (6 atoms): 4 s (72 k-points, spin-polarised) and 5 s (294 k-points) on 4 vCPUs (Intel Xeon).", "BLYP relaxation (6 atoms, 72 k-points, 7 steps): 6 s on 4 vCPUs (Intel Xeon).", "BLYP single point with band energies, 2 runs (6 atoms, 64 k-points): 3 s (bands at 7 k-points) and 5 s (bands at 63 k-points) on 4 vCPUs (Intel Xeon).", "Together these used 92 vCPU-seconds."]}}